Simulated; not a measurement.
{"formula": "Sr2AuSn6", "space_group": "Amm2", "property": "Mössbauer parameters", "of": {"nucleus": "119Sn"}, "method": {"name": "r²SCAN", "program": "dft", "known_error": "In our tests its isomer shifts missed 27 measured ones by 0.12 mm/s on average, and its splittings were typically a quarter off, and too large for tin(II)."}, "notes": ["The parameters are for atoms at rest. Velocities are for the γ ray of 23.87 keV. The splitting has the sign of eQVzz, for the excited level's tabulated quadrupole moment Q of −132 mb (Stone, IAEA, INDC(NDS)-0833, 2021). A site's number counts its element's sites in the structure's order.", "The isomer shift is against CaSnO₃ or SnO₂, from the density at the nucleus by a straight line that is fitted to the measured shifts of 27 sites. How well it ranks similar crystals hasn't been tested.", "Spin–orbit coupling is left out, which can move the gradients at and beside Au and Sn. In our tests it moved some heavy elements' by next to nothing, and Bi's in Bi₂Se₃ by over half.", "Where the asymmetry is near 1, the signs and Vzz's axis say little.", "The remaining notes are on the crystal's structure and ground state.", "r²SCAN puts grey tin, the reference for Sn, about 0.1 eV per atom too far below white tin, the metal (against the real difference in Mehl et al., arXiv:2010.07168). So a metal's formation energy can be about 0.1 eV too high for each Sn atom, as our fit to measured intermetallics also finds, with a wide scatter. That changes its energy above the hull only where elemental Sn is a competing phase."], "values": {"sites": {"Sn1": {"isomer_shift_mm_per_s": 2.17, "quadrupole_splitting_mm_per_s": 0.98, "Vzz_1e21_V_per_m2": -11.8, "asymmetry": 0.18, "Vzz_axis": "along c (towards a neighbouring Sn)"}, "Sn2": {"isomer_shift_mm_per_s": 2.44, "quadrupole_splitting_mm_per_s": 0.55, "Vzz_1e21_V_per_m2": -5.86, "asymmetry": 0.9, "Vzz_axis": "along c (towards a neighbouring Sn)"}, "Sn3": {"isomer_shift_mm_per_s": 2.17, "quadrupole_splitting_mm_per_s": 1.01, "Vzz_1e21_V_per_m2": -11.7, "asymmetry": 0.5, "Vzz_axis": "along c (towards a neighbouring Sn)"}, "Sn4": {"isomer_shift_mm_per_s": 2.42, "quadrupole_splitting_mm_per_s": 0.64, "Vzz_1e21_V_per_m2": 6.72, "asymmetry": 0.99}, "Sn5": {"isomer_shift_mm_per_s": 1.83, "quadrupole_splitting_mm_per_s": 0.45, "Vzz_1e21_V_per_m2": -5.13, "asymmetry": 0.6, "Vzz_axis": "along a"}, "Sn6": {"isomer_shift_mm_per_s": 2.24, "quadrupole_splitting_mm_per_s": 1.15, "Vzz_1e21_V_per_m2": -13.5, "asymmetry": 0.37, "Vzz_axis": "along a"}}, "mean_isomer_shift_mm_per_s": 2.21}, "structure": {"cell": {"a": 4.618, "b": 4.532, "c": 25.224}, "sites": [["Sr", "2a", 0, 0, 0], ["Sr", "2a", 0, 0, 0.3351], ["Au", "2b", 0.5, 0, 0.552], ["Sn", "2a", 0, 0, 0.6153], ["Sn", "2a", 0, 0, 0.7295], ["Sn", "2b", 0.5, 0, 0.1163], ["Sn", "2b", 0.5, 0, 0.2304], ["Sn", "2b", 0.5, 0, 0.4462], ["Sn", "2b", 0.5, 0, 0.8784]], "relaxed_in": "r²SCAN", "starting_structure": "a calculated one from the Alexandria database"}, "ground_state": {"method": "r²SCAN", "program": "dft", "energy_above_hull_meV_per_atom": 53, "magnetic_order": "none"}, "notes_on_the_results": {"notes": ["At Sn4 the asymmetry is so near 1 that the quadrupole splitting and Vzz have no sign.", "At Sn5, a coarser mesh of k-points changes the quadrupole splitting by 0.02 mm/s.", "By Löwdin's projections, Sn1's valence shell holds 1.48 s and 2.66 p electrons, of which the p orbital along the axis of Vzz holds 0.97 electrons, and the two across it 0.84 each on average; Sn3's valence shell holds 1.48 s and 2.65 p electrons, of which the p orbital along the axis of Vzz holds 0.97 electrons, and the two across it 0.84 each on average; Sn6's valence shell holds 1.40 s and 2.79 p electrons, of which the p orbital along the axis of Vzz holds 1.10 electrons, and the two across it 0.85 each on average. These counts move charge from anions to cations, so they compare only between sites with like neighbours, and to about 0.03 electron. In our tests such counts followed large changes of a gradient, but not always those of about 10%. In a few test crystals an s electron was worth about +3.6 mm/s of shift, and a p electron −0.4."]}, "run_times": {"this_property": ["r²SCAN single point with electric field gradients, 2 runs (9 atoms): 26 s (720 k-points) and 33 s (1,620 k-points) on 16 vCPUs (AMD EPYC).", "r²SCAN single point (9 atoms, 432 k-points): 54 s on 4 vCPUs (AMD EPYC).", "Together these used 19 vCPU-minutes."]}}